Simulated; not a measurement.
{"material": "amorphous SiO₂/largely crystalline HfO₂ with an oxide layer of 75% In and 25% Ge", "family": "dipole layers between amorphous silica and largely crystalline hafnia", "design": {"dopant": "Ge", "codopant": "In", "share": 75}, "added_cations_1e14_per_cm2": {"Ge": 1.81, "In": 5.44}, "method": "Learned potentials made this structure. NEP89 quenched the two films, and PET-MAD relaxed them, and then, with every mass set to 25 u, melted the middle of the stack at 5000 K, held it at 3200 K for 4.5 ps, cooled it to 1400 K in 9 ps and then to 100 K, and relaxed it. r²SCAN at 500 eV (PAW, Γ point, dipole correction) then relaxed it for up to 12 steps, towards 0.12 eV/Å. Atoms tagged 0 stayed where the potentials put them, and those tagged 2 moved as one body. The undoped stacks' and crystalline oxides' values were calculated beforehand in the DFT code, with the same PAW files. A threshold shift is the vacuum step of a blank, which is the same stack with a layer of HfO₂, less this stack's.", "check_against_measurements": "This method missed its check: for six elements, differences between mean shifts were 0.32 V off, where 0.25 was allowed and predicting no change gives 0.44. That supports a large change's direction, and not its size. The other quantities are unchecked. No measured shift was compared for Ge. No measured shift was compared for In.", "limits": "There is no silicon channel, gate metal or fixed charge, and the layer was put at the interface by hand. The potentials have no explicit long-range electrostatics. PET-MAD's energies favour large dipoles more than r²SCAN's do, so it probably exaggerates differences between layers. The slab's free faces can set its gap. The melt's height is fixed by an assumed volume for each oxide, which the added thickness mostly repeats.", "note": "This is one small glass. Its step scatters from glass to glass by 0.6 to 1.2 V, depending on the layer, so only the mean of many is a prediction. A state's shares are as the DFT code divides it among the atoms, and another division would give other shares.", "zero_of_the_shifts": "The blank only adds HfO₂ to HfO₂, which should shift nothing, yet its vacuum step lies 0.26 ± 0.05 V from that of the stack with no layer, for an unknown cause. So the zero of these shifts is unsure by about that much, and those from the blank were mostly more negative than the measured ones. This layer's mean shift is negative from the blank and positive from the stack with no layer, so the calculation doesn't show which way it moves a threshold.", "threshold_shift_of_all_cells_V": {"mean": -0.143, "standard_error": 0.076, "cells": 127, "mean_from_the_stack_with_no_layer": 0.118}, "r2SCAN": {"vacuum_step_hafnia_less_silica_eV": -1.3, "slab_gap_eV": 3.041, "highest_filled_state_shares": {"O": 0.95, "Si": 0.0, "Hf": 0.01, "Ge": 0.0, "In": 0.04}, "lowest_empty_state_shares": {"O": 0.54, "Si": 0.03, "Hf": 0.02, "Ge": 0.03, "In": 0.37}, "threshold_shift_V": 0.023, "largest_force_left_eV_per_angstrom": 0.118, "dopants": {"Ge": {"effective_coordination_number": 3.95, "oxygen_bond_angstrom": 1.754, "share_of_its_oxygens_on_Si": 0.25, "share_of_its_oxygens_on_Hf": 0.25}, "In": {"effective_coordination_number": 4.29, "oxygen_bond_angstrom": 2.099, "share_of_its_oxygens_on_Si": 0.29, "share_of_its_oxygens_on_Hf": 0.48}}, "Si_O_Si_bridges": 44, "oxygens_on_one_Si": 8, "O_O_bonds": 0}, "structure_from_the_learned_potentials": {"cell_angstrom": [10.5, 10.5, 29.0], "elements": "O O O O O O Si O Si Si Si O O O O O Si Si Si O O O O O O Si Si Si O O O Si O O O O Si O O O O Si O O O O Si Si O O Si Si O O Si O O O O O Si Si Si Si O O O Si O O O Si O O Hf O O Hf Hf Hf O O O Hf O O O O Hf O O O Hf O O Hf O O O O Hf O Hf O O Hf O O O O O O Hf Hf Hf O Hf Hf O O O Hf Hf O Hf O O O Hf O Hf O O O O O O O O Hf Hf O O Hf O O Ge In In O O O O In Ge O O O In O O In In O O", "tags": "010001100100101110101101100111011110100001101111011100001100000110101010222211121121122122122121222111221222211122111111122211121211212121222211111111111111111111111", "positions_angstrom": [[2.609, 7.785, 8.19], [5.496, 10.047, 14.286], [5.663, 5.964, 8.407], [4.306, 8.141, 6.242], [8.296, 1.01, 6.079], [8.459, 7.671, 11.941], [8.002, 0.874, 11.351], [8.242, 5.737, 7.402], [5.286, 4.387, 8.341], [9.352, 3.624, 11.432], [10.488, 8.053, 6.356], [6.395, 3.799, 7.332], [2.687, 2.79, 11.101], [2.153, 3.563, 5.622], [5.076, 3.717, 9.811], [1.084, 9.753, 9.52], [1.79, 2.481, 12.476], [8.825, 5.439, 5.916], [1.273, 8.215, 9.018], [3.838, 4.085, 7.679], [4.402, 1.193, 9.814], [1.052, 5.524, 12.113], [0.274, 1.742, 5.912], [6.772, 0.257, 10.412], [4.248, 7.286, 13.563], [6.728, 1.001, 6.409], [0.624, 3.317, 6.156], [3.215, 7.491, 14.836], [7.743, 6.638, 9.717], [9.437, 0.333, 10.709], [6.477, 1.127, 8.037], [5.652, 0.365, 9.196], [2.678, 3.396, 13.579], [4.88, 4.81, 13.386], [4.93, 2.514, 12.106], [6.797, 8.0, 7.426], [0.757, 3.56, 9.284], [1.538, 8.068, 5.838], [9.853, 0.628, 8.106], [2.889, 5.972, 6.167], [6.051, 10.086, 5.985], [2.001, 5.848, 10.859], [0.874, 1.952, 9.635], [4.785, 4.361, 5.262], [3.775, 6.951, 16.257], [1.841, 4.723, 9.696], [4.245, 2.571, 10.646], [0.062, 0.537, 9.543], [9.567, 6.902, 5.618], [0.183, 2.986, 12.278], [4.68, 6.157, 12.506], [7.653, 6.422, 11.318], [9.976, 4.324, 5.586], [4.895, 9.647, 8.306], [7.15, 6.618, 8.219], [6.222, 2.207, 5.425], [6.115, 6.402, 11.791], [1.337, 7.291, 10.359], [7.487, 4.775, 5.153], [0.604, 3.731, 7.71], [3.409, 4.463, 6.145], [5.507, 8.925, 6.988], [6.265, 3.812, 5.711], [4.354, 3.295, 13.418], [3.553, 5.996, 11.321], [0.049, 7.833, 8.008], [8.183, 2.515, 11.293], [2.859, 7.511, 6.606], [9.871, 4.029, 9.963], [9.984, 9.557, 6.007], [7.781, 0.608, 12.923], [9.77, 0.587, 6.499], [8.875, 3.612, 21.833], [1.882, 8.863, 21.84], [7.126, 10.276, 22.318], [3.626, 1.217, 23.847], [0.219, 4.757, 20.251], [3.617, 0.786, 18.176], [1.966, 3.402, 19.728], [5.377, 2.364, 23.421], [8.198, 7.635, 17.874], [1.941, 2.134, 18.144], [3.631, 8.908, 23.798], [0.138, 0.986, 18.258], [8.797, 2.247, 18.033], [1.879, 6.141, 22.03], [7.128, 6.467, 23.843], [2.278, 7.118, 18.838], [7.127, 5.026, 22.317], [1.878, 3.613, 21.836], [3.65, 4.187, 16.52], [5.38, 3.61, 21.834], [3.627, 10.276, 22.322], [7.148, 10.113, 20.058], [8.877, 8.861, 21.837], [7.056, 6.131, 18.711], [0.129, 6.467, 23.845], [5.376, 0.889, 22.033], [7.128, 1.218, 23.843], [7.115, 2.249, 19.825], [0.319, 6.029, 18.636], [0.379, 4.226, 15.584], [8.876, 2.364, 23.418], [3.629, 3.659, 23.792], [7.202, 7.554, 20.136], [1.88, 7.612, 23.423], [1.878, 0.891, 22.032], [0.127, 1.219, 23.845], [3.629, 6.465, 23.843], [9.662, 6.649, 14.502], [5.161, 7.143, 18.673], [3.667, 4.706, 20.072], [0.128, 10.278, 22.321], [3.628, 5.026, 22.317], [8.807, 8.821, 19.638], [8.937, 10.173, 18.072], [5.355, 3.36, 19.688], [3.673, 5.815, 17.866], [7.096, 4.761, 20.227], [2.684, 8.983, 14.834], [1.79, 10.11, 18.188], [5.378, 7.613, 23.419], [1.878, 2.364, 23.421], [0.127, 8.909, 23.796], [5.488, 8.803, 19.698], [3.626, 9.711, 20.082], [3.256, 1.143, 16.246], [8.877, 0.888, 22.03], [1.734, 8.816, 19.708], [5.376, 8.861, 21.834], [7.147, 0.898, 18.235], [3.718, 2.104, 19.839], [5.378, 6.138, 22.028], [0.1, 2.302, 19.819], [7.125, 8.91, 23.793], [10.44, 7.612, 19.764], [7.128, 3.66, 23.795], [5.426, 2.112, 17.912], [0.125, 3.66, 23.792], [0.127, 5.028, 22.318], [8.878, 7.613, 23.422], [8.878, 6.14, 22.031], [0.058, 10.084, 20.159], [8.872, 3.466, 19.71], [7.399, 1.145, 15.928], [8.582, 5.07, 11.867], [0.547, 5.93, 15.333], [3.58, 0.261, 14.379], [10.154, 6.853, 12.516], [5.423, 10.102, 18.136], [5.586, 4.755, 18.122], [0.224, 6.929, 16.778], [7.501, 4.168, 15.909], [8.983, 2.816, 15.946], [7.117, 0.051, 14.497], [8.236, 9.228, 14.716], [2.045, 1.008, 13.058], [8.938, 5.086, 18.437], [2.023, 2.912, 16.081], [0.184, 1.67, 16.283], [4.921, 2.407, 14.603], [8.98, 8.031, 16.047], [5.627, 3.446, 16.236], [1.942, 6.476, 14.479], [1.785, 4.737, 18.159]]}, "structure_after_r2SCAN": {"cell_angstrom": [10.5, 10.5, 29.0], "elements": "O O O O O O Si O Si Si Si O O O O O Si Si Si O O O O O O Si Si Si O O O Si O O O O Si O O O O Si O O O O Si Si O O Si Si O O Si O O O O O Si Si Si Si O O O Si O O O Si O O Hf O O Hf Hf Hf O O O Hf O O O O Hf O O O Hf O O Hf O O O O Hf O Hf O O Hf O O O O O O Hf Hf Hf O Hf Hf O O O Hf Hf O Hf O O O Hf O Hf O O O O O O O O Hf Hf O O Hf O O Ge In In O O O O In Ge O O O In O O In In O O", "tags": "010001100100101110101101100111011110100001101111011100001100000110101010222211121121122122122121222111221222211122111111122211121211212121222211111111111111111111111", "positions_angstrom": [[2.609, 7.785, 8.19], [5.584, 10.061, 14.314], [5.663, 5.964, 8.407], [4.306, 8.141, 6.242], [8.296, 1.01, 6.079], [8.528, 7.686, 11.877], [8.024, 0.898, 11.329], [8.242, 5.737, 7.402], [5.286, 4.387, 8.341], [9.408, 3.624, 11.441], [10.488, 8.053, 6.356], [6.395, 3.799, 7.332], [2.708, 2.836, 11.107], [2.153, 3.563, 5.622], [5.092, 3.711, 9.808], [1.098, 9.747, 9.512], [1.832, 2.454, 12.479], [8.825, 5.439, 5.916], [1.272, 8.21, 9.016], [3.838, 4.085, 7.679], [4.39, 1.194, 9.788], [1.144, 5.492, 12.095], [0.274, 1.742, 5.912], [6.776, 0.284, 10.407], [4.419, 7.327, 13.476], [6.728, 1.001, 6.409], [0.624, 3.317, 6.156], [3.4, 7.504, 14.76], [7.792, 6.629, 9.689], [9.456, 0.346, 10.689], [6.477, 1.127, 8.037], [5.653, 0.366, 9.193], [2.751, 3.319, 13.61], [4.887, 4.803, 13.284], [4.952, 2.453, 12.079], [6.797, 8.0, 7.426], [0.812, 3.554, 9.275], [1.538, 8.068, 5.838], [9.853, 0.628, 8.106], [2.889, 5.972, 6.167], [6.051, 10.086, 5.985], [2.07, 5.83, 10.829], [0.928, 1.939, 9.614], [4.785, 4.361, 5.262], [4.03, 7.061, 16.182], [1.899, 4.73, 9.648], [4.255, 2.566, 10.633], [0.084, 0.54, 9.53], [9.567, 6.902, 5.618], [0.225, 2.966, 12.301], [4.756, 6.165, 12.427], [7.733, 6.414, 11.29], [9.976, 4.324, 5.586], [4.895, 9.647, 8.306], [7.15, 6.618, 8.219], [6.222, 2.207, 5.425], [6.195, 6.366, 11.727], [1.33, 7.276, 10.362], [7.487, 4.775, 5.153], [0.604, 3.731, 7.71], [3.409, 4.463, 6.145], [5.507, 8.925, 6.988], [6.265, 3.812, 5.711], [4.436, 3.274, 13.39], [3.619, 6.046, 11.245], [0.049, 7.833, 8.008], [8.224, 2.536, 11.265], [2.859, 7.511, 6.606], [9.947, 4.026, 9.982], [9.984, 9.557, 6.007], [7.819, 0.649, 12.897], [9.77, 0.587, 6.499], [9.095, 3.724, 21.721], [2.102, 8.975, 21.728], [7.345, 10.389, 22.206], [3.845, 1.329, 23.735], [0.436, 4.87, 20.135], [3.834, 0.88, 18.091], [2.175, 3.51, 19.617], [5.597, 2.476, 23.309], [8.401, 7.756, 17.768], [2.157, 2.232, 18.051], [3.851, 9.02, 23.686], [0.355, 1.072, 18.156], [8.997, 2.366, 17.911], [2.098, 6.253, 21.918], [7.348, 6.58, 23.73], [2.48, 7.212, 18.729], [7.347, 5.139, 22.205], [2.098, 3.725, 21.724], [3.863, 4.266, 16.458], [5.6, 3.722, 21.722], [3.846, 10.388, 22.21], [7.365, 10.222, 19.95], [9.097, 8.973, 21.724], [7.272, 6.256, 18.622], [0.349, 6.579, 23.733], [5.596, 1.002, 21.921], [7.348, 1.33, 23.731], [7.329, 2.362, 19.716], [0.534, 6.134, 18.524], [0.524, 4.285, 15.505], [9.096, 2.476, 23.306], [3.848, 3.771, 23.68], [7.423, 7.668, 20.044], [2.099, 7.724, 23.31], [2.098, 1.003, 21.92], [0.347, 1.331, 23.733], [3.849, 6.578, 23.731], [9.917, 6.766, 14.352], [5.365, 7.235, 18.61], [3.891, 4.823, 19.938], [0.347, 10.39, 22.209], [3.848, 5.139, 22.204], [9.025, 8.933, 19.539], [9.161, 10.283, 17.978], [5.577, 3.469, 19.575], [3.891, 5.905, 17.778], [7.306, 4.873, 20.12], [2.754, 8.955, 14.709], [1.995, 10.202, 18.091], [5.598, 7.725, 23.306], [2.097, 2.476, 23.308], [0.346, 9.021, 23.684], [5.705, 8.91, 19.595], [3.842, 9.827, 19.964], [3.416, 1.184, 16.168], [9.097, 1.0, 21.918], [1.947, 8.913, 19.602], [5.596, 8.973, 21.722], [7.352, 0.994, 18.121], [3.932, 2.221, 19.745], [5.598, 6.251, 21.916], [0.306, 2.413, 19.7], [7.345, 9.022, 23.681], [10.654, 7.724, 19.64], [7.347, 3.773, 23.682], [5.628, 2.218, 17.813], [0.344, 3.772, 23.68], [0.347, 5.14, 22.206], [9.098, 7.725, 23.309], [9.098, 6.252, 21.918], [0.278, 10.194, 20.054], [9.08, 3.575, 19.589], [7.564, 1.169, 15.885], [8.659, 5.079, 11.851], [0.74, 5.973, 15.211], [3.653, 0.242, 14.334], [10.284, 6.925, 12.339], [5.64, 10.198, 18.033], [5.843, 4.861, 17.989], [0.421, 6.994, 16.647], [7.712, 4.181, 15.633], [9.199, 2.864, 15.816], [7.207, 0.073, 14.478], [8.342, 9.257, 14.634], [2.11, 0.962, 12.986], [9.141, 5.197, 18.322], [2.225, 3.001, 15.988], [0.397, 1.723, 16.179], [5.08, 2.444, 14.564], [9.193, 8.095, 15.93], [5.845, 3.542, 16.122], [2.228, 6.371, 14.444], [1.986, 4.834, 18.039]]}, "run_times": ["melt and quench of 2 cells with the learned potential PET-MAD, 64 runs (165 atoms): 2,403 to 6,592 s each on 4 vCPUs (AMD EPYC, Intel Xeon).", "r²SCAN relaxation, 128 runs (165 atoms): 144 to 1,420 s each on 16 vCPUs (AMD EPYC, Intel Xeon).", "HSE06 single point, 4 runs (165 atoms): 436 to 690 s each on 16 vCPUs (AMD EPYC, Intel Xeon)."]}